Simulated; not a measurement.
{"formula": "TaPd4In", "space_group": "C2/m", "property": "optical response and colour of a metal", "method": {"name": "r²SCAN", "program": "dft", "known_error": "In our tests on 21 metals, its reflectance near 633 nm missed the measured one by 4 percentage points in the median, but by 19 to 28 in copper, TiN and AuAl₂, and in an earlier test by 38 in VN."}, "notes": ["The spectrum is that of independent particles, without local fields or spin–orbit coupling. The free electrons' damping isn't calculated, but taken as 0.1 eV. The transitions between bands are smeared by 0.1 eV, and their lifetimes, which would smooth peaks and dips, are left out.", "A reflectance is a flat surface's at normal incidence, and the colour is that of its mirror reflection in daylight. They and ε are means over polarisations. The film is free-standing and has that mean ε, and the sunlight is AM1.5G. The sphere is far smaller than the wavelength, and a value for a range is a mean over photon energy. The dip is the lowest clear local minimum from 390 to 750 nm, and its place is only rough.", "The lowest plasmon is taken as the first energy at which ε₁ rises through zero with an ε₂ under 2, or under 5 if that zero is sharp."], "values": {"unscreened_plasma_energy_of_free_electrons_eV": 4.43, "least_unscreened_plasma_energy_over_polarisations_eV": 3.58, "polarisation_of_plasmon_and_onset": "in the direction in which the crystal conducts best", "lowest_plasmon_eV": null, "interband_onset_eV": null, "reflectance_percent": {"450 nm": 50, "550 nm": 53, "633 nm": 54, "650 nm": 54}, "permittivity_at_633_nm": {"ε1": 1.9, "ε2": 22}, "dip_in_reflectance": {"wavelength_nm": 460, "reflectance_percent": 50}, "interband_ε2": {"0.5 eV": 58, "0.75 eV": 48, "1 eV": 32, "1.25 eV": 26, "1.5 eV": 21, "2 eV": 21, "3 eV": 19, "5 eV": 7.9}, "colour_CIELAB": {"L*": 78, "a*": 0, "b*": 2, "C*": 2}, "sunlight_absorbed_by_an_opaque_piece_percent": 42, "daylight_through_a_10_nm_film_percent": 22, "width_of_hyperbolic_range_eV": 0.0, "absorption_of_a_small_sphere_in_water_um2_per_um3": {"400 to 700 nm": 13, "700 to 1350 nm": 5.5}, "mean_interband_ε2_from_800_to_2500_nm": 36}, "structure": {"cell": {"a": 9.372, "b": 3.007, "c": 7.445, "beta": 113.37}, "sites": [["Ta", "2a", 0, 0, 0], ["Pd", "4i", 0.3341, 0, 0.1603], ["Pd", "4i", 0.3386, 0, 0.6766], ["In", "2c", 0, 0, 0.5]], "relaxed_in": "r²SCAN", "starting_structure": "a calculated one from the Alexandria database"}, "ground_state": {"method": "r²SCAN", "program": "dft", "energy_above_hull_meV_per_atom": 67, "magnetic_order": "none"}, "notes_on_the_results": {"notes": ["The free electrons' plasma energy is 4.43 eV (4.8 along c, 4.8 along b and 3.6 perpendicular to the bc plane). The plasmon is given for light polarised in the direction in which the crystal conducts best. That polarisation's ε₁ first rises through zero at 1.88 eV, but with an ε₂ of 21 that is too damped to count as a plasmon. That polarisation has no plasmon up to 24 eV.", "For light polarised in the direction in which the crystal conducts best, the ε₂ of the transitions between bands is already over 1 at 0.3 eV, the lowest energy that is looked at, so no onset is given.", "At 633 nm, by axis, ε is −1.1 + 23i nearly perpendicular to the ab plane, 1.5 + 22i along b and 5.4 + 21i at 7° from a. Depending on the polarisation, the reflectance runs from 51 to 56%, a contrast of 6 points by the unrounded values.", "The absorption of a small sphere of it in water has no strong, clear peak between 0.5 and 5 eV, but rises to 66 μm² per μm³ by 5 eV. The sphere's plasmon needs ε₁ near −3.5 and a small ε₂.", "From 1.02 eV to 3.47 eV, ε₁ is negative for one polarisation and positive for another. But to count as hyperbolic it has to be larger in size than ε₂ in both, and no such range is 0.05 eV wide. Within that stretch it comes nearest at 1.49 eV, where ε is −4.5 + 20i at 6° from c and 5.4 + 26i nearly perpendicular to the bc plane."]}, "run_times": {"this_property": ["r²SCAN single point with independent-particle optics (6 atoms, 675 k-points, 106 bands, k·p interpolation between the k-points): 2.6 min on 4 vCPUs (AMD EPYC)."]}}